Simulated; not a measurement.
{"formula": "BaCaRu2Si2", "space_group": "P4mm", "property": "orbital make-up of the electronic states", "method": {"name": "r²SCAN, with Löwdin's projections of the states", "program": "our DFT code", "known_error": "In our tests on 61 crystals, our DFT code and VASP agreed within 0.05 eV on a centre and 1 point on a share nine times in ten, but another choice of orbitals often changes a share by 10 to 60% of itself, and typically moves a centre by 0.1 eV, or by 0.3 for an early metal's d and 0.7 for a metal's p."}, "notes": ["Our DFT code projects the states on free atoms' orbitals, made orthogonal by Löwdin's method, and our own script averages over energy, so counts and shares are approximate.", "A shell's centre is the mean energy of the middle 80% of its filled states, over all its element's atoms, and its marks are the means around their 10% and 90% points. Its count includes its share of the bonds, so a formally empty shell has one too.", "Energies are from the Fermi level, and states are counted down to −12 eV, or −17 for Ba 5p and Si 3p. A shell may have gaps between its marks, so its centre is a mean and needn't be a level. Weight in a distant band can pull a mark far out, and the centre too.", "Densities of states are of both spins, and are converged to about 5%, except beside narrow peaks and in dips. Those at the Fermi level are averaged over about 0.1 eV, so beside a steep edge they take in its tail.", "The rest of the states lies in shells that aren't named, such as most elements' outer s, or in no orbital, as between the atoms. Most metals' empty p shells aren't projected on, so their neighbours' counts and shares take in part of that weight.", "The empty d shells of Ba and Ca are projected on for the shares, and not for the counts.", "The d shells of Ba and Ca are wide enough to take in part of the neighbours' states, so their weight at the Fermi level can be too high.", "These states are calculated without spin–orbit coupling, which would split Ba 5p."], "structure": {"cell": {"a": 4.281, "c": 7.671}, "sites": [["Ba", "1a", 0, 0, 0], ["Ca", "1b", 0.5, 0.5, 0.3879], ["Ru", "2c", 0.5, 0, 0.6598], ["Si", "1a", 0, 0, 0.5241], ["Si", "1b", 0.5, 0.5, 0.8011]], "relaxed_in": "r²SCAN", "starting_structure": "a calculated one from the Open Quantum Materials Database"}, "values": {"filled_shells": {"Ba 5p": {"electrons_per_atom": 6.0, "centre_eV": -13.73, "lower_mark_eV": -13.9, "upper_mark_eV": -13.3}, "Ru 4d": {"electrons_per_atom": 7.7, "centre_eV": -2.35, "lower_mark_eV": -4.8, "upper_mark_eV": -0.7}, "Si 3p": {"electrons_per_atom": 3.1, "centre_eV": -2.98, "lower_mark_eV": -4.7, "upper_mark_eV": -0.7}}, "states_at_the_fermi_level_per_eV_per_atom": 0.49, "mean_states_per_eV_per_atom_in_ranges_from_the_fermi_level": {"−1.5 to 0 eV": 0.84, "−0.3 to 0 eV": 0.55, "0 to 0.3 eV": 0.39, "0 to 1.5 eV": 0.5}, "shares_at_the_fermi_level_percent": {"Ru 4d": 33, "Ba 5d": 24, "Si 3p": 20, "Ca 3d": 8, "the rest": 15}, "states_at_the_fermi_level_per_eV_per_atom_of_its_element": {"Ba 5d": 0.71, "Ca 3d": 0.24, "Ru 4d": 0.49, "Si 3p": 0.29}}, "ground_state": {"method": "r²SCAN", "program": "our DFT code", "energy_above_hull_meV_per_atom": 23, "magnetic_order": "none"}, "notes_on_the_results": {"notes": ["Within 1.5 eV of the Fermi level the density of states, per eV and atom and averaged over about 0.1 eV, is highest (1.53) at −0.85 eV. It stays above half of that from −0.97 to −0.53 eV. Within 1.5 eV of the Fermi level it is lowest (0.32) at +0.30 eV."]}, "run_times": {"this_property": ["Our DFT code, r²SCAN single point with density of states, 2 runs (6 atoms, 320 k-points, 2,025-point k-mesh for the density of states): 38 to 41 s each on 4 vCPUs (AMD EPYC).", "Of these, the runs added for the analysis of the shells (methods run: r²SCAN) used 2.7 vCPU-minutes.", "Of these, the runs added for the analysis of the Fermi level (methods run: r²SCAN) used 2.5 vCPU-minutes.", "A calculation may also rest on runs that weren't added for it."]}}